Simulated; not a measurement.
{"formula": "Cs2Mg3H8", "space_group": "C2/m", "property": "band gap", "method": {"name": "HSE06, without phonons or spin–orbit coupling, but for the values that name the coupling", "program": "dft", "known_error": "In our tests on 150 semiconductors to which it gave 1 to 4 eV, HSE06 missed the measured gap by 0.3 eV on average, and was up to about 1 eV too narrow in ionic ones."}, "notes": ["Coordinates of k are in the reciprocal axes of the conventional cell."], "values": {"band_gap_eV": 3.75, "gap_type": "indirect", "valence_top_at": "zone-boundary point k = (0.5, 0.5, −0.5)", "conduction_bottom_at": "Γ", "least_direct_gap_eV": 4.07, "least_direct_gap_at": "Γ", "band_gap_with_spin_orbit_eV": 3.75}, "structure": {"cell": {"a": 13.828, "b": 6.298, "c": 5.297, "beta": 108.91}, "sites": [["Cs", "4i", 0.2795, 0, 0.8269], ["Mg", "2a", 0, 0, 0], ["Mg", "4h", 0, 0.2574, 0.5], ["H", "4i", 0.0802, 0, 0.4003], ["H", "4i", 0.4077, 0, 0.4991], ["H", "8j", 0.0743, 0.2088, 0.8704]], "relaxed_in": "r²SCAN", "starting_structure": "a calculated one from the Alexandria database"}, "ground_state": {"method": "r²SCAN", "program": "dft", "energy_above_hull_meV_per_atom": 34, "band_gap_eV": 3.22, "magnetic_order": "none"}, "notes_on_the_results": {"notes": ["Spin–orbit coupling doesn't change the gap in r²SCAN on this structure, and so is taken not to change HSE06's."]}, "run_times": {"this_property": ["HSE06 single point with band energies (13 atoms, 30 k-points, bands at 4 k-points): 14 s on 16 vCPUs (Intel Xeon).", "r²SCAN+SOC single point with band energies (13 atoms, 48 k-points, with a search for the band edges over many further k-points): 11 s on 16 vCPUs (Intel Xeon).", "Together these used 6.7 vCPU-minutes.", "Of these, the runs added for a study of the band edges with spin–orbit coupling (methods run: r²SCAN+SOC) used 2.9 vCPU-minutes.", "A calculation may also rest on runs that weren't added for it."]}}